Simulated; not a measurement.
{"film": "amorphous In–Zn oxide (In:Zn = 2:1)", "defect": "one added H", "method": "Plane-wave PAW DFT in VASP 6.6.1, with the potentials In_d, Ga_d_GW, Zn, O and H, at 450 eV, in a periodic amorphous cell of about 72 metal atoms, made self-consistent at the one k-point (¼, ¼, ¼). Each run begins with a rough one in PBEsol, which in a charged cell gives a BRMIX warning, as it starts from neutral atoms. Every run is a single point at a structure that r²SCAN relaxed in our DFT code, in a cell that a learned potential had quenched. A defect's structure is a minimum from a search about one site. It needn't be the lowest there, nor its charge the stable one. The cell has one defect for about 100 O, and a uniform background cancels any charge. Its O are matched to the perfect film's by the least movement, which also names any vacant site, and a distance from the defect is from the nearest of that site and its H. r²SCAN and LAK are meta-GGAs, and HSE06 is a screened hybrid. A quadrupole coupling, as NMR sees it, is C_Q = eQV_zz/h, where V_zz is the largest principal value in size of the electric field gradient at the nucleus, with the atoms at rest and no spin. η is that tensor's asymmetry, from 0 to 1, and near 1 the sign of C_Q means little. Q is 2.85783 for ²H, −25.58 for ¹⁷O, 772 for ¹¹⁵In, 107 for ⁷¹Ga and 122 for ⁶⁷Zn, in mb (Pyykkö, Mol. Phys. 116, 1328, 2018), the last good to 8%. The cores are frozen, so their polarisation is left out. The atoms described are any H, any hydroxyl's O, the nearest metal to any H on metal and, where electrons are trapped, the nearby metal or pair of metals whose spheres gain most s electrons in r²SCAN. Beside an H, those must also match the metals that hold the electrons in our DFT code. If that leaves no O or no metal, the most changed one is added, which is that within 4 Å whose 1s level the defect moves most, up or down. In, Ga and Zn count as bonded to O within 2.65, 2.35 and 2.5 Å, and to H within 2.45, 2.2 and 2.25, and H to O within 1.3.", "film's_making": "The film is modelled by 8 cubic, periodic and stoichiometric cells of 168 atoms, with no surface and no hydrogen of their own. A learned potential cooled each from a melt, at 30 K/ps from 1,900 to 700 K, at no pressure. Most compositions were cooled more slowly, but those like this one then tend to crystallise. r²SCAN relaxed the cells to zero pressure, though a cube keeps a shear stress of about 1 GPa, and aged them: it put a vacancy (neutral, and +2) or a proton at each O, or a hydride beside each metal atom, relaxed, undid that and relaxed again, and kept any form that was over 0.04 eV lower with no O–O or metal–metal bond. A wider search can still find lower ones. A sputtered or ALD film isn't made so, and its structure may differ.", "known_errors": "Against PySCF's r²SCAN with all electrons in 11 small molecules, the gradients at In, Ga and Zn were on average 10 to 12% too small with the usual potentials, and 2 to 4% with semicore ones, which free the next s and p shells. With either they were about 4% too small at O, and 3% too large at H. In four cells of amorphous InGaZnO₄, semicore potentials raised In's by 10%, Ga's by 9% and Zn's by 4%. No value here is corrected for that. In five defects' cells with the usual potentials, a cutoff of 600 eV or four k-points moved an element's in r²SCAN by under 1% on average. No larger cell was tried, and no second code has repeated a film.", "lab_check": "Against seven measured couplings of Zn, Ga and O in crystalline oxides and hydroxides, r²SCAN's median miss was 20%, which misses our bar of 15%, LAK's 20% and HSE06's 18%. r²SCAN's were 20 to 26% too small at three Ga, 43% at the one Zn, and up to 17% too large at three O. With semicore potentials, which we tried afterwards, its median miss was 18%. We found none at In or H, or in a film.", "series": "Quadrupole couplings: added H atoms in amorphous In–Zn oxide (In:Zn = 2:1)", "cell": {"name": "cell 8, site 105", "atoms_with_no_defect": "In48 Zn24 O96", "side_Å": 13.08, "film's_density_g/cm³": 6.48}, "charge": "+1", "hydrogen_is": "a hydroxyl", "atoms_within_4_Å_of_the_defect_or_described_below,_by_their_numbers_in_this_cell,_xyz_in_Å": "H 168: 0.00 0.00 0.00; O 78: -0.86 -0.25 -0.39; O 90: 1.85 0.55 -0.41; O 127: -0.56 1.91 1.33; Zn 64: 1.12 2.13 0.39; In 20: -0.05 -1.55 -1.94; Zn 60: -2.16 1.22 0.44; In 10: -2.11 -1.77 0.74; O 125: 1.69 -2.16 -0.83; Zn 53: 2.94 -0.76 0.42; O 161: -0.38 -2.31 2.03; O 105: -0.89 -3.01 -0.42; In 28: 1.94 1.07 -2.42; O 141: -3.02 -0.12 1.68; O 133: -1.37 -0.16 -3.23; O 73: 1.23 2.97 -1.41; In 42: 1.04 -3.43 0.68; O 137: 2.41 -2.01 1.88; O 155: 1.60 -0.89 -3.24; Zn 52: -0.91 1.63 3.22; Zn 57: -3.04 -0.16 -2.22; In 37: 0.96 -1.56 3.36; O 91: -3.52 1.20 -0.92; Zn 55: -0.49 3.05 -2.28", "nuclei": [{"nucleus": "²H of atom 168", "is": "a hydroxyl's H", "neighbours_(and_how_many_O_each_metal_has)": "nearest O at 0.978 and 1.97 Å; its O has Zn at 2.13 Å (5 O), In at 2.17 Å (6 O), In at 2.27 Å (6 O)", "C_Q_MHz": {"r²SCAN": 0.259, "LAK": 0.258, "HSE06": 0.261}, "η": {"r²SCAN": 0.04, "LAK": 0.05, "HSE06": 0.04}}, {"nucleus": "¹⁷O of atom 78", "is": "a hydroxyl's O", "neighbours_(and_how_many_O_each_metal_has)": "Zn at 2.13 Å (5 O), In at 2.17 Å (6 O), In at 2.27 Å (6 O); H at 0.978 Å", "from_the_defect_Å": 0.98, "in_the_perfect_film": "Zn at 2.00 Å (4 O), In at 2.07 Å (6 O), In at 2.15 Å (6 O), Zn at 2.16 Å (5 O)", "moved_from_there_Å": 0.39, "in_the_perfect_film_in_r²SCAN": {"C_Q_MHz": -3.5, "η": 0.54}, "C_Q_MHz": {"r²SCAN": -5.52, "LAK": -5.82, "HSE06": -5.5}, "η": {"r²SCAN": 0.72, "LAK": 0.63, "HSE06": 0.76}}, {"nucleus": "⁶⁷Zn of atom 57", "is": "the most changed metal within 4 Å", "neighbours": "O at 1.94, 1.96, 2.06 and 2.10 Å; nearest metal Zn at 2.93 Å", "from_the_defect_Å": 3.77, "in_the_perfect_film": "O at 1.96, 1.97, 2.09, 2.16 and 2.33 Å; nearest metal Zn at 2.87 Å", "moved_from_there_Å": 0.31, "in_the_perfect_film_in_r²SCAN": {"C_Q_MHz": -21.6, "η": 0.67}, "C_Q_MHz": {"r²SCAN": 33.4, "LAK": 34.0, "HSE06": 33.6}, "η": {"r²SCAN": 0.52, "LAK": 0.51, "HSE06": 0.56}}], "other_atoms_within_4_Å": {"columns": "the atom (and its neighbours), its distance from the defect in Å, C_Q in MHz in the perfect film in r²SCAN, the same here in r²SCAN, LAK and HSE06, and η here in r²SCAN", "rows": ["O 90 (InZn2) 1.97 4.70 4.18 3.90 4.39 0.76", "O 127 (Zn4) 2.40 2.40 2.55 2.47 2.58 0.81", "Zn 64 (4 O) 2.44 -19.7 16.6 16.9 16.8 0.42", "In 20 (6 O) 2.48 166 -115 -113 -121 0.46", "Zn 60 (5 O, was 4 O) 2.52 -21.5 -26.1 -26.5 -27.2 0.76", "In 10 (6 O) 2.85 185 -179 -180 -190 0.45", "O 125 (In3Zn) 2.87 3.24 3.41 3.22 3.63 0.52", "Zn 53 (5 O) 3.07 -20.2 -16.9 -17.1 -17.7 0.92", "O 161 (In4) 3.10 -1.16 -1.16 -0.97 -1.27 0.84", "O 105 (In4) 3.16 -1.56 -1.69 -1.50 -1.82 0.31", "In 28 (5 O) 3.28 182 150 148 160 0.66", "O 141 (In2Zn) 3.46 -4.47 -4.32 -3.97 -4.67 0.74", "O 133 (In3Zn) 3.51 -2.52 2.29 2.21 -2.37 0.93", "O 73 (InZn3) 3.51 1.94 1.71 1.67 1.74 0.91", "In 42 (6 O) 3.64 -86 99 97 103 0.84", "O 137 (In2Zn2) 3.66 2.39 2.44 2.15 2.65 0.12", "O 155 (In3Zn) 3.72 -2.08 -1.97 -1.91 -1.98 0.70", "Zn 52 (4 O) 3.73 16.2 16.5 16.9 17.3 0.82", "In 37 (5 O) 3.82 352 331 326 345 0.62", "O 91 (InZn3) 3.83 -1.75 2.12 2.01 2.21 0.66", "Zn 55 (4 O) 3.84 35.7 35.1 35.8 35.3 0.41"]}, "run_times": ["r²SCAN ground state, with core levels and field gradients, in VASP, 2 runs (168 to 169 atoms): 753 to 758 s each on 16 vCPUs (AMD EPYC, Intel Xeon).", "LAK ground state, with core levels and field gradients, in VASP (169 atoms): 691 s on 16 vCPUs (AMD EPYC).", "HSE06 ground state, with core levels and field gradients, in VASP (169 atoms): 2,583 s on 16 vCPUs (AMD EPYC)."]}